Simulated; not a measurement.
{"formula": "SrTi2Ir2", "space_group": "I4/mmm", "property": "relaxed structure and formation energy", "method": {"name": "r²SCAN", "program": "dft", "known_error": "On alloys and other crystals with few anions or none in our tests, it missed measured formation enthalpies by 0.05 eV per atom and volumes by 1.5% on average. Its competing phases and elements may have used any of our builds. Put on one zero, their energies agreed within 0.13 meV per atom in nine of ten, but about one magnetic run in fifty ended in another state."}, "notes": ["A learned potential took the relaxation's first steps, and DFT finished it. No distortion of lower symmetry was looked for, except any that an order of spins or orbitals brings, so the crystal may be unstable against one.", "The values with spin–orbit coupling rest on a further run, with no atom moved. All the others leave it out.", "The hull is built from a list of measured and predicted phases of these elements, in the same method. Most of those were relaxed by a learned potential and then loosely by DFT, which in a few left the potential's cell as it was.", "In our tests the cohesive energies of 22 transition metals missed by 0.4 eV per atom on average, and a compound carries its elements' errors in proportion.", "The states at the Fermi level are averaged over about 0.1 eV.", "Our list of phases has no other structure of this formula, so none was compared."], "structure": {"cell": {"a": 4.284, "c": 10.995}, "sites": [["Sr", "2a", 0, 0, 0], ["Ti", "4d", 0, 0.5, 0.25], ["Ir", "4e", 0, 0, 0.377]], "relaxed_in": "r²SCAN", "before_relaxation": {"source": "a calculated one from the Alexandria database", "space_group": "I4/mmm", "cell": {"a": 4.298, "c": 11.074}, "sites": [["Sr", "2a", 0, 0, 0], ["Ti", "4d", 0, 0.5, 0.25], ["Ir", "4e", 0, 0, 0.3768]]}}, "values": {"formation_energy_eV_per_atom": -0.726, "energy_above_hull_meV_per_atom": 39, "cohesive_energy_eV_per_atom": 5.81, "band_gap_eV": 0.0, "states_at_fermi_level_per_eV_per_atom": 0.86, "unenhanced_sommerfeld_coefficient_mJ_per_K2_per_mol_of_atoms": 2.03, "density_g_per_cm3": 9.34, "volume_Å3_per_atom": 20.18, "magnetic_order": "none", "formation_energy_with_spin_orbit_eV_per_atom": -0.727, "band_gap_with_spin_orbit_eV": 0.0, "states_at_fermi_level_with_spin_orbit_per_eV_per_atom": 0.77, "dimensions_of_bonding": 3, "is_polar": false, "nearest_neighbours_Å": {"Ti–Ir": 2.56, "Sr–Ir": 3.32}, "neighbours": {"Sr": "8 Ir at 3.32 Å and 8 Ti at 3.48 Å", "Ti": "4 Ir at 2.56 Å, 4 Ti at 3.03 Å and 4 Sr at 3.48 Å [distorted cuboctahedron]", "Ir": "4 Ti at 2.56 Å, 1 Ir at 2.70 Å and 4 Sr at 3.32 Å"}, "lowest_mixture_of_other_formulas": [{"formula": "TiIr", "space_group": "Cmmm", "share_of_atoms": 0.8, "formation_energy_eV_per_atom": -0.957, "structure_is_from": "OQMD"}, {"formula": "Sr", "share_of_atoms": 0.2}], "energy_above_that_mixture_meV_per_atom": 39}, "notes_on_the_results": {"notes": ["The formation energy is relative to fcc Sr (ferromagnetic in r²SCAN, unlike the real metal; the moments lower that metal by about 8 meV per Sr atom), ω-Ti (lower in r²SCAN than its usual form) and fcc Ir.", "No lower state came from starting with parallel or opposed spins."]}, "run_times": {"relaxation_and_ground_state": ["The learned potential PET-MAD, first guess at the structure, which DFT may not use (5 atoms): 13 s on 4 vCPUs (AMD EPYC).", "r²SCAN single point, 17 runs: from 6 s (5 atoms, 400 k-points, light settings) to 28 s (10 atoms, 200 k-points, spin-polarised, light settings) on 4 vCPUs (AMD EPYC), summing to 3.9 min.", "r²SCAN relaxation (5 atoms, 400 k-points, 7 steps): 13 s on 4 vCPUs (AMD EPYC).", "r²SCAN single point with band energies (5 atoms, 512 k-points, bands at 199 k-points): 13 s on 4 vCPUs (AMD EPYC).", "r²SCAN single point with density of states (5 atoms, 243 k-points, 1,944-point k-mesh for the density of states): 11 s on 4 vCPUs (AMD EPYC).", "r²SCAN+SOC single point with density of states (5 atoms, 243 k-points, 1,944-point k-mesh for the density of states): 16 s on 16 vCPUs (AMD EPYC).", "Together these used 23 vCPU-minutes."]}}